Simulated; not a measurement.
{"formula": "CoPd3Zn4", "space_group": "P4/mmm", "property": "orbital make-up of the electronic states", "method": {"name": "r²SCAN, with Löwdin's projections of the states", "program": "our DFT code", "known_error": "In our tests on 61 crystals, our DFT code and VASP agreed within 0.05 eV on a centre and 1 point on a share nine times in ten, but another choice of orbitals often changes a share by 10 to 60% of itself, and typically moves a centre by 0.1 eV, or by 0.3 for an early metal's d and 0.7 for a metal's p."}, "notes": ["Our DFT code projects the states on free atoms' orbitals, made orthogonal by Löwdin's method, and our own script averages over energy, so counts and shares are approximate.", "A shell's centre is the mean energy of the middle 80% of its filled states, over all its element's atoms, and its marks are the means around their 10% and 90% points. Its count includes its share of the bonds, so a formally empty shell has one too.", "In our tests against measurement (in arXiv:1505.05245 and arXiv:2007.11150), r²SCAN put the d states of Zn and Cd 1.6 to 3.2 eV too high.", "Energies are from the Fermi level, and states are counted down to −12 eV, or −17 for Zn 3d. A shell may have gaps between its marks, so its centre is a mean and needn't be a level. Weight in a distant band can pull a mark far out, and the centre too.", "Densities of states are of both spins, and are converged to about 5%, except beside narrow peaks and in dips. Those at the Fermi level are averaged over about 0.1 eV, so beside a steep edge they take in its tail.", "The remaining notes are on the crystal's structure and ground state.", "r²SCAN puts the magnetic metals Cr, Fe and Co too low in energy beside many of their compounds, so one that has been made can seem unstable, most of all where that element is among its competing phases.", "r²SCAN can give a metal moments that are too large, or that the real one lacks, and can choose the wrong order."], "caution": "Some of these results are doubtful; see the notes after them.", "structure": {"cell": {"a": 2.879, "c": 13.052}, "sites": [["Co", "1a", 0, 0, 0], ["Pd", "1b", 0, 0, 0.5], ["Pd", "2g", 0, 0, 0.244], ["Zn", "2h", 0.5, 0.5, 0.1168], ["Zn", "2h", 0.5, 0.5, 0.3718]], "relaxed_in": "r²SCAN", "starting_structure": "a calculated one from the Alexandria database"}, "values": {"filled_shells": {"Co 3d": {"electrons_per_atom": 7.9, "centre_eV": -2.48, "lower_mark_eV": -4.3, "upper_mark_eV": -1.0}, "Pd 4d": {"electrons_per_atom": 9.6, "centre_eV": -3.38, "lower_mark_eV": -5.7, "upper_mark_eV": -2.0}, "Zn 3d": {"electrons_per_atom": 10.0, "centre_eV": -7.54, "lower_mark_eV": -7.9, "upper_mark_eV": -6.7}}, "states_at_the_fermi_level_per_eV_per_atom": 0.27, "mean_states_per_eV_per_atom_in_ranges_from_the_fermi_level": {"−1.5 to 0 eV": 0.38, "−0.3 to 0 eV": 0.26, "0 to 0.3 eV": 0.29, "0 to 1.5 eV": 0.38}, "shares_at_the_fermi_level_percent": {"Co 3d": 21, "Pd 4d": 18, "Zn 3d": 1, "the rest": 59}, "states_at_the_fermi_level_per_eV_per_atom_of_its_element": {"Co 3d": 0.46, "Pd 4d": 0.13, "Zn 3d": 0.008}}, "ground_state": {"method": "r²SCAN", "program": "our DFT code", "energy_above_hull_meV_per_atom": 43, "magnetic_order": "antiferromagnetic"}, "notes_on_the_results": {"notes": ["Within 1.5 eV of the Fermi level the density of states, per eV and atom and averaged over about 0.1 eV, is highest (0.62) at the lower end of that range. Within 1.5 eV of the Fermi level it is lowest (0.25) at −0.05 eV.", "The rest of the states lies in shells that aren't named, such as most elements' outer s, or in no orbital, as between the atoms. At the Fermi level it is so large that the named shells are a poor description. Most metals' empty p shells aren't projected on, so their neighbours' counts and shares take in part of that weight."]}, "run_times": {"this_property": ["Our DFT code, r²SCAN single point with density of states, 2 runs (16 atoms, 1,587-point k-mesh for the density of states, spin-polarised): 60 s (432 k-points) and 84 s (1,083 k-points) on 16 vCPUs (AMD EPYC)."]}}